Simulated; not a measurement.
{"formula": "HfTe5", "space_group": "Cmcm", "property": "dilute substitutional solute", "of": {"solute": "Cu"}, "method": {"name": "r²SCAN+rVV10 supercell, relaxed in a fixed cell and corrected for its strain", "program": "dft", "known_error": "In pure non-magnetic metals, plain r²SCAN missed 22 measured heats of solution by 0.13 eV on average and up to 0.5, 32 changes of volume by 0.6 Å³ and up to 3.8, with transition metals' the worst, and 18 bindings with a vacancy by 0.07 eV and up to 0.2, and all three heats at saturation were 0.3 to 0.7 eV too high; no compound was checked."}, "notes": ["One atom of Cu took the place of one of Te or Hf in a supercell of 60 atoms that repeats every 12.4 Å, and the atoms were relaxed in the fixed cell. Each of four unlike sites was calculated.", "An element's sites are numbered in the order in which the structure lists them.", "The values leave out spin–orbit coupling."], "caution": "Some of these results are doubtful; see the notes after them.", "values": {"heat_of_solution_from_its_element_eV": null, "heat_of_solution_at_saturation_eV": null, "change_of_volume_Å3_per_solute_atom": null}, "structure": {"cell": {"a": 3.997, "b": 14.731, "c": 13.71}, "sites": [["Hf", "4c", 0, 0.184, 0.25], ["Te", "4c", 0, 0.8335, 0.25], ["Te", "8f", 0, 0.2891, 0.0657], ["Te", "8f", 0, 0.4294, 0.6495]], "relaxed_in": "r²SCAN+rVV10", "starting_structure": "a measured one from the Crystallography Open Database"}, "ground_state": {"method": "r²SCAN+rVV10", "program": "dft", "energy_above_hull_meV_per_atom": 0, "magnetic_order": "none"}, "notes_on_the_results": {"notes": ["With the Cu on Hf, a check fails. It seems to shift the Fermi level of so small a supercell, which can make its energy far too high. So the numbers below are only as calculated, and none counts as a value.", "Its heat of solution on Te2 is 1.11 eV, counted from fcc Cu (space group Fm-3m). That is for the growth of the host that favours the solute most, with a chemical potential, counted from the element at 0 K, of −0.03 eV for Te, in equilibrium with solid HfTe₂ from the Materials Project. The heat would be 1.37 eV on Te3, 1.42 eV on Hf and 1.99 eV on Te1, in the growth that favours each. So those differences needn't be site preferences. The Cu prefers the site of Te2 to that of Hf by 0.44 eV where the host is grown poorest in Te, and the site of Te2 to that of Hf by 0.29 eV where it is poorest in Hf. At saturation the heat on Te2 is 1.26 eV, with chemical potentials, counted from the elements at 0 K, of −0.13 eV for Cu and 0.00 eV for Te, in equilibrium with solid Cu₂HfTe₃ from the Materials Project. The higher the heat at saturation, the less dissolves.", "With the Cu on Te2, relaxing moves the nearest atoms: 4 Te by between 0.56 Å inwards and 0.04 Å outwards; 1 Hf by 0.07 Å outwards. The Cu ends 0.40 Å off the site, and as nearest neighbours has 5 Te at 2.54 to 3.59 Å and 1 Hf at 2.96 Å. By the cell's stress and the host's bulk modulus, each atom of Cu would shrink the crystal by 8.5 Å³, or 25% of a mean atom's volume. One Te lies 9.2 Å away, about as far as the supercell reaches, yet its bond to one Te, which is 6.2 Å from the defect, goes from 3.29 to 3.13 Å. So the distortion may be that of the defect and its copies together, and a lone one's may differ. The Cu has next to no moment.", "On Te3 the Cu would change the volume by +6.5 Å³, ends 1.89 Å off the site, and has 4 Te at 2.56 to 2.63 Å and 2 Hf at 2.96 Å. On Te1 it would change the volume by −8.4 Å³, and has 4 Te at 2.61 to 3.22 Å and 2 Hf at 2.91 Å.", "No site between the atoms was calculated. Each cell was relaxed again after the Cu had been pushed 0.3 Å off its place, so that no symmetry could hold it. That lowered the cell's energy by 0.07 eV for the lone Cu on Te2 and 0.09 eV for the lone Cu on Te1, and the results above are for those forms. That relaxation also gained 0.05 eV for the lone Cu on Hf, but a later run or check failed there, so the results above leave that out. A lower form may still have been missed. Zero-point motion and the entropy of vibrations are left out.", "Only the neutral solute was calculated. The host's bands only touch or overlap slightly, so the real crystal may have a gap, and a charged solute may then cost less.", "The remaining notes are on the crystal's structure and ground state.", "The ground state's bands, in r²SCAN+rVV10, touch or overlap only slightly, and that functional can close a real gap.", "Spin–orbit coupling takes the ground state's density of states at the Fermi level from 0.04 to 0.01 per eV per atom."]}, "run_times": {"this_property": ["Choice of a supercell: 5 s on 16 vCPUs (Intel Xeon).", "r²SCAN+rVV10 single point (12 atoms, 360 k-points): 38 s on 16 vCPUs (AMD EPYC).", "r²SCAN+rVV10 single point, 17 runs: from 49 s (12 atoms, 360 k-points) to 5.5 min (60 atoms, 72 k-points) on 16 vCPUs (AMD EPYC), summing to 43 min.", "r²SCAN+rVV10 relaxation in a fixed cell, 15 runs (60 atoms, 8 k-points): from 52 s (5 steps) to 3.8 min (11 steps) on 16 vCPUs (AMD EPYC), summing to 30 min.", "Together these used 20 vCPU-hours.", "Its runs, timed or not, include those on the perfect crystal, but not any shared ones behind its elements' energies and its competing phases."]}}